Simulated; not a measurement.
{"formula": "Cu2BS3", "space_group": "Cc", "property": "relaxed structure and formation energy", "method": {"name": "r²SCAN", "program": "dft", "known_error": "On compounds other than oxides and halides in our tests, it missed measured formation enthalpies by 0.06 eV per atom and volumes by 1.6% on average. Its competing phases and elements may have used any of our builds. Put on one zero, their energies agreed within 0.13 meV per atom in nine of ten, but about one magnetic run in fifty ended in another state."}, "notes": ["A learned potential took the relaxation's first steps, and DFT finished it. No distortion of lower symmetry was looked for, except any that an order of spins or orbitals brings, so the crystal may be unstable against one.", "The hull is built from a list of measured and predicted phases of these elements, in the same method. Most of those were relaxed by a learned potential and then loosely by DFT, which in a few left the potential's cell as it was.", "In our tests the cohesive energies of 22 transition metals missed by 0.4 eV per atom on average, and a compound carries its elements' errors in proportion.", "The states at the Fermi level are averaged over about 0.1 eV.", "A label such as Cu1 counts that element's sites, in the structure's order.", "The formation energy is relative to fcc Cu, α-rhombohedral B and orthorhombic S₈."], "values": {"formation_energy_eV_per_atom": -0.414, "energy_above_hull_meV_per_atom": 2, "cohesive_energy_eV_per_atom": 4.22, "band_gap_eV": 0.0, "states_at_fermi_level_per_eV_per_atom": 0.53, "unenhanced_sommerfeld_coefficient_mJ_per_K2_per_mol_of_atoms": 1.25, "density_g_per_cm3": 4.28, "volume_Å3_per_atom": 15.15, "magnetic_order": "none", "dimensions_of_bonding": 3, "is_polar": true, "nearest_neighbours_Å": {"B–S": 1.91, "Cu–S": 2.23}, "neighbours": {"Cu1": "4 S (1 at 2.23, 2 at 2.25 and 1 at 2.31 Å) [CuS₄ tetrahedron, angles 99 to 118°]", "Cu2": "4 S at 2.23 to 2.30 Å [CuS₄ tetrahedron, angles 105 to 113°]", "B": "4 S (2 at 1.91, 1 at 1.97 and 1 at 2.01 Å)", "S1": "1 B at 1.91 Å and 3 Cu (1 at 2.23, 1 at 2.24 and 1 at 2.25 Å)", "S2": "1 B at 1.91 Å and 3 Cu (1 at 2.23, 1 at 2.25 and 1 at 2.27 Å)", "S3": "2 B at 1.97 and 2.01 Å (115° apart) and 2 Cu at 2.30 and 2.31 Å"}, "shortest_distances_of_other_pairs_Å": {"Cu–Cu": 3.4}, "lowest_mixture_of_other_formulas": [{"formula": "Cu3BS4", "space_group": "I-42m", "share_of_atoms": 0.667, "formation_energy_eV_per_atom": -0.401, "structure_is_from": "Alexandria"}, {"formula": "CuBS2", "space_group": "I-42d", "share_of_atoms": 0.333, "formation_energy_eV_per_atom": -0.446, "structure_is_from": "the Materials Project"}], "energy_above_that_mixture_meV_per_atom": 2}, "structure": {"cell": {"a": 6.035, "b": 10.742, "c": 5.873, "beta": 107.24}, "sites": [["Cu", "4a", 0, 0.0911, 0], ["Cu", "4a", -0.0001, 0.2518, 0.5003], ["B", "4a", 0.0122, 0.4249, 0.0125], ["S", "4a", 0.3428, 0.4193, 0.1058], ["S", "4a", 0.3894, 0.2235, 0.6057], ["S", "4a", 0.3974, 0.0683, 0.1546]], "relaxed_in": "r²SCAN", "before_relaxation": {"source": "a guess, made by putting other elements into another crystal's structure, and relaxing or resizing it with learned potentials", "space_group": "Cc", "cell": {"a": 6.062, "b": 10.714, "c": 5.852, "beta": 107.42}, "sites": [["Cu", "4a", 0, 0.0902, 0], ["Cu", "4a", 0.0024, 0.2505, 0.5011], ["B", "4a", 0.0097, 0.4259, 0.0103], ["S", "4a", 0.3399, 0.42, 0.1061], ["S", "4a", 0.3875, 0.2245, 0.604], ["S", "4a", 0.3961, 0.0682, 0.1545]]}}, "notes_on_the_results": {"notes": ["Through its 4 S, each Cu shares corners with 7 Cu (Cu–S–Cu 97 to 110°) and 5 B. Through its 4 S, B shares corners with 10 Cu and 2 B (B–S–B 115°).", "An estimate puts this formula's other structure higher. It rests on a stored DFT result in the DFT code's r²SCAN+rVV10, shifted by a fit to the scale of the DFT code's r²SCAN. Only the shift depends on a structure that a learned potential relaxed. The nearest is in space group Cmc2_1, and is estimated to lie about 15 meV per atom higher.", "The relaxed crystal is itself among the listed phases, one built by analogy with a form of Cu₂GaS₃.", "No lower state came from starting with parallel or opposed spins."]}, "run_times": {"relaxation_and_ground_state": ["The learned potential PET-MAD, first guess at the structure, which DFT may not use (12 atoms): 10 s on 4 vCPUs (Intel Xeon).", "r²SCAN single point, 3 runs (12 atoms): from 14 s (200 k-points, light settings) to 28 s (60 k-points, spin-polarised) on 4 vCPUs (AMD EPYC), summing to 61 s.", "r²SCAN single point, 9 runs: from 12 s (12 atoms, 192 k-points, spin-polarised, light settings) to 27 s (24 atoms, 100 k-points, spin-polarised, light settings) on 16 vCPUs (AMD EPYC), summing to 3.0 min.", "r²SCAN relaxation (12 atoms, 252 k-points, 5 steps): 16 s on 16 vCPUs (AMD EPYC).", "r²SCAN single point with band energies (12 atoms, 270 k-points, bands at 335 k-points): 39 s on 16 vCPUs (AMD EPYC).", "Together these used 67 vCPU-minutes."]}}